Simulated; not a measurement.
{"step": "CH2C* → CH2* + C*", "face": "Co(0001)", "about": "Part of a network of reactions for the thermal atomic layer deposition of Co on itself. The slab was cut from the crystal at rev-vdW-DF2's lattice (a = 2.478, c = 4.003 Å), and is 6.0 Å thick, with its lowest 50% of atoms held. It's a magnet in rev-vdW-DF2, with up to 1.7 μB on an atom, and the learned potentials that proposed its structures take no spin. In rev-vdW-DF2's tests of this slab with Cl, CO and an adatom, a finer k-mesh than the energies' moved an energy of adsorption by up to 0.02 eV (1.2%), a wider cell (where the site was the same) by 0.01 eV (0.7%), and more held layers by 0.02 eV (0.9%), where the percentages are of those energies' mean size. r²SCAN+rVV10 makes the clean slab a stronger magnet than rev-vdW-DF2 does (1.80 μB an atom against 1.67), and can stand apart on it: counted from CH₄ and H₂, it puts a C atom 0.67 eV higher, against at most 0.13 on the pure metals without spin.", "method": "Plane-wave PAW DFT in our DFT code. rev-vdW-DF2 made the structures and vibrations, from starts that learned potentials proposed, and r²SCAN+rVV10, optB88-vdW and RPBE are single points on those structures. optB88-vdW is close kin to rev-vdW-DF2, so their agreement shows little, and RPBE has no dispersion, so it binds large fragments too weakly. A star marks what is adsorbed. Each fragment is alone in its cell on a clean face, where a film that grows is crowded and rough. Energies are electronic, with no zero-point energy unless they say so. The slab is Co64, with its lowest 32 atoms held, in a cell of 0.85 nm² by 22.5 Å, with a dipole correction. Its k-mesh is 2×2 shifted for structures and 3×3 shifted for energies, which are extrapolated from a Gaussian smearing of 0.2 eV. Each energy had a search for lower electronic states. rev-vdW-DF2's also tested for a magnet, and the other methods have spin only where it found one. Wavenumbers are with the slab held still, so by the reduced mass the stretch of a bond to one of its atoms is too low, by up to about half where that atom is much the lighter. Reactants and products are each at their lowest found, and apart, from runs that aren't among those timed here. Atoms count as bonded within 1.22 times the sum of their covalent radii plus 0.1 Å, and hollows of different stacking aren't told apart.", "search": "The learned potential PET-MAD began 18 scans and 40 guesses with the bonds half made, and refined the lowest, which it also tried at 24 other places. Another learned potential climbed from 32 copies of the lowest tops. DFT tried 2 of the lowest paths, and a lower one may exist. Moves between sites and conformers are taken to be faster than the step. One calculator jumped between all these structures, which is the likely cause of any warning on its trajectory's energy.", "known_errors": ["Against 15 barriers of small molecules on Ru, Rh, Ir and NiAl, derived from measurements (three are those of functionals that match molecular beams, one of them RPBE), the mean absolute error was 0.41 eV (46% of the mean size) in rev-vdW-DF2, 0.50 (55%) in r²SCAN+rVV10, 0.35 (39%) in optB88-vdW and 0.16 (18%) in RPBE. On average rev-vdW-DF2 put the 7 from the gas 0.56 eV (77%) too low, the 5 splittings on the surface 0.29 eV (31%) too low and the 3 recombinations 0.28 eV (22%) too high. In rev-vdW-DF2, 29 differences between them of over 0.2 eV (0.87 on average) were 58% off, and 86% had the right sign. So rev-vdW-DF2 missed our pass mark (0.2 eV and 25%, with differences under 50% off and 85% right in sign). RPBE met it. Trends between faces are barely tested. No measured case had a halogen, a precursor or a large ligand, or was on Mo or a silicide.", "A random 162 steps were searched again on PET-MAD alone, about three times as hard and from another seed. In rev-vdW-DF2 its top was over 0.1 eV lower (about 14% of a typical barrier) in 24, and that much higher in 11. Only 10 of the lower ones were converged saddles that lead to the products, and those were at most 0.5 eV lower.", "As a test of the program alone, VASP made r²SCAN+rVV10 single points on the same structures for 1099 steps of smaller fragments without spin. Its barriers differed from our DFT code's by a mean 0.004 eV (0.6% of their mean size), and by at most 0.03."], "outcome": "The top is a saddle that was converged on DFT's forces, with a negative curvature along its mode. DFT relaxations from its two sides gave the structures before and after it. Those could stop at 0.05 eV/Å, so either may be a shelf and no true minimum.", "top_above_the_reactants_eV": {"rev-vdW-DF2": 1.45, "r²SCAN+rVV10": 1.6, "optB88-vdW": 1.53, "RPBE": 1.67, "range": "0.22 eV, 14% of their mean size (0.15 eV without RPBE)"}, "reaction_energy_eV": {"rev-vdW-DF2": 0.66, "r²SCAN+rVV10": 1.05, "optB88-vdW": 0.74, "RPBE": 0.95, "range": "0.39 eV, 46% of their mean size (0.39 eV without RPBE)", "signs": "agree"}, "rates": {"about": "By transition-state theory, at kT/h over the highest in free energy of the top and the two sides, with no tunnelling, diffusion or count of equivalent paths. Where two fragments meet, a constant is per site, and is to be multiplied by both coverages. The adsorbate's atoms vibrate harmonically on a rigid slab, with imaginary modes and those under 50 cm⁻¹ raised to that, which understates the entropy of what is loosely bound.", "°C": [200, 300, 400], "forward": {"rev-vdW-DF2_zero_point_change_to_the_top_eV": -0.1, "rev-vdW-DF2_prefactor_over_the_top_at_300_°C_per_s": "5.0e+12", "log10_rate_constant_per_s": {"rev-vdW-DF2": [-1.7, 0.9, 2.7], "r²SCAN+rVV10": [-3.3, -0.5, 1.5], "optB88-vdW": [-2.6, 0.2, 2.1], "RPBE": [-4.1, -1.1, 1.0], "range": [2.4, 2.0, 1.7], "range_without_RPBE": [1.6, 1.4, 1.2]}}, "backward": {"rev-vdW-DF2_zero_point_change_to_the_top_eV": 0.01, "rev-vdW-DF2_prefactor_over_the_top_at_300_°C_per_s": "7.6e+12", "log10_rate_constant_per_s": {"rev-vdW-DF2": [4.4, 5.9, 6.9], "r²SCAN+rVV10": [6.9, 8.0, 8.7], "optB88-vdW": [4.3, 5.8, 6.9], "RPBE": [5.0, 6.4, 7.4], "range": [2.6, 2.2, 1.8], "range_without_RPBE": [2.6, 2.2, 1.8]}}}, "in_rev-vdW-DF2": {"apart": {"CH2C*": "C to 3 Co; C to 1 Co", "CH2*": "C to 3 Co; H to 1 Co", "C*": "C to 3 Co"}, "along_the_path": {"before": {"eV_against_the_top_on_the_structures_mesh": -1.39, "parting_C1–C2_Å": 1.39, "bonded": "C to 3 Co; C to 1 Co"}, "top": {"eV_against_the_top_on_the_structures_mesh": 0.0, "parting_C1–C2_Å": 1.98, "bonded": "C to 3 Co (×2)"}, "after": {"eV_against_the_top_on_the_structures_mesh": -0.61, "parting_C1–C2_Å": 2.81, "bonded": "C to 3 Co (×2); H to 1 Co"}}, "at_the_top": {"bonds_to_the_slab_Å": {"C1–Co(s)": [1.77, 1.81, 1.87], "C2–Co(s)": [1.95, 2.08, 2.19]}, "own_bonds_Å": {"C2–H3": 1.1, "C2–H4": 1.13}, "bader_charge_e": -0.87, "bader_charges_e": {"C1": -0.57, "C2": -0.42, "H3": 0.08, "H4": 0.04}, "work_function_eV": {"clean": 5.21, "with_it": 4.96}, "d_band_centre_of_the_bonded_atoms_when_clean_eV": -1.39, "moment_of_the_cell_μB": {"clean": 106.89, "with_it": 103.96}, "largest_move_of_a_slab_atom_Å": 0.13, "wavenumbers_cm-1": "451i 237 294 420 479 512 578 698 820 1346 2656 2996", "structure_Å": "C1 0.00 0.00 1.06; C2 -0.95 1.69 1.49; H3 -0.51 2.19 2.36; H4 -1.85 1.13 1.88; Co(s) -1.15 -0.94 0.04; Co(s) 0.19 1.36 -0.06; Co(s) 1.37 -0.86 0.12; Co(s) -2.37 1.27 0.03; Co(s) -1.11 3.38 0.11"}}, "run_times": ["a search for a fragment's poses with the learned potential PET-MAD (68 atoms): 137 s on 16 vCPUs (AMD EPYC).", "a search for a step's saddles with the learned potential PET-MAD (68 atoms): 223 s on 16 vCPUs (AMD EPYC).", "rev-vdW-DF2 search for a saddle and its ends in our DFT code, with the learned potential PET-MAD choosing the steps (68 atoms): 825 s on 16 vCPUs (AMD EPYC).", "rev-vdW-DF2 relaxation of a slab in our DFT code (64 atoms): 82 s on 16 vCPUs (Intel Xeon).", "rev-vdW-DF2 single point on a slab in our DFT code, with a search for lower electronic states, 3 runs (64 to 68 atoms): 138 to 294 s each on 16 vCPUs (Intel Xeon).", "r²SCAN+rVV10 single point on a slab in our DFT code, with a search for lower electronic states, 2 runs (64 to 68 atoms): 241 to 309 s each on 16 vCPUs (AMD EPYC).", "optB88-vdW single point on a slab in our DFT code, with a search for lower electronic states, 2 runs (64 to 68 atoms): 169 to 277 s each on 16 vCPUs (AMD EPYC, Intel Xeon).", "RPBE single point on a slab in our DFT code, with a search for lower electronic states, 2 runs (64 to 68 atoms): 124 to 413 s each on 16 vCPUs (AMD EPYC, Intel Xeon).", "searches for saddles and their ends with a learned potential, and not DFT (68 atoms): 4 s on one shared H100.", "rev-vdW-DF2 force constants of an adsorbate by finite differences in our DFT code (68 atoms): 1,220 s on 16 vCPUs (Intel Xeon)."]}